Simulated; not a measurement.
{"formula": "Zn2In", "space_group": "P6_3/mmc", "property": "orbital make-up of the electronic states", "method": {"name": "r²SCAN, with Löwdin's projections of the states", "program": "our DFT code", "known_error": "In our tests on 61 crystals, our DFT code and VASP agreed within 0.05 eV on a centre and 1 point on a share nine times in ten, but another choice of orbitals often changes a share by 10 to 60% of itself, and typically moves a centre by 0.1 eV, or by 0.3 for an early metal's d and 0.7 for a metal's p."}, "notes": ["Our DFT code projects the states on free atoms' orbitals, made orthogonal by Löwdin's method, and our own script averages over energy, so counts and shares are approximate.", "A shell's centre is the mean energy of the middle 80% of its filled states, over all its element's atoms, and its marks are the means around their 10% and 90% points. Its count includes its share of the bonds, so a formally empty shell has one too.", "In our tests against measurement (in arXiv:1505.05245 and arXiv:2007.11150), r²SCAN put the d states of Zn and Cd 1.6 to 3.2 eV too high.", "Energies are from the Fermi level, and states are counted down to −17 eV. A shell may have gaps between its marks, so its centre is a mean and needn't be a level. Weight in a distant band can pull a mark far out, and the centre too.", "Densities of states are of both spins, and are converged to about 5%, except beside narrow peaks and in dips. Those at the Fermi level are averaged over about 0.1 eV, so beside a steep edge they take in its tail.", "These states are calculated without spin–orbit coupling, which would split In 5p."], "caution": "Some of these results are doubtful; see the notes after them.", "structure": {"cell": {"a": 5.038, "c": 10.07}, "sites": [["Zn", "2a", 0, 0, 0], ["Zn", "6h", 0.1671, 0.3342, 0.25], ["In", "4f", "1/3", "2/3", 0.579]], "relaxed_in": "r²SCAN", "starting_structure": "a calculated one from the Alexandria database"}, "values": {"filled_shells": {"Zn 3d": {"electrons_per_atom": 10.0, "centre_eV": -7.95, "lower_mark_eV": -8.5, "upper_mark_eV": -7.5}, "In 5s": {"electrons_per_atom": 1.5, "centre_eV": -5.22, "lower_mark_eV": -9.0, "upper_mark_eV": -1.2}, "In 5p": {"electrons_per_atom": 2.6, "centre_eV": -3.84, "lower_mark_eV": -8.3, "upper_mark_eV": -0.7}}, "states_at_the_fermi_level_per_eV_per_atom": 0.32, "mean_states_per_eV_per_atom_in_ranges_from_the_fermi_level": {"−1.5 to 0 eV": 0.28, "−0.3 to 0 eV": 0.3, "0 to 0.3 eV": 0.32, "0 to 1.5 eV": 0.34}, "shares_at_the_fermi_level_percent": {"In 5p": 39, "In 5s": 15, "Zn 3d": 2, "the rest": 44}, "states_at_the_fermi_level_per_eV_per_atom_of_its_element": {"Zn 3d": 0.009, "In 5s": 0.15, "In 5p": 0.37}}, "ground_state": {"method": "r²SCAN", "program": "our DFT code", "energy_above_hull_meV_per_atom": 76, "magnetic_order": "none"}, "notes_on_the_results": {"notes": ["Within 1.5 eV of the Fermi level the density of states, per eV and atom and averaged over about 0.1 eV, is highest (0.38) at +1.00 eV. Within 1.5 eV of the Fermi level it is lowest (0.23) at −1.30 eV.", "The rest of the states lies in shells that aren't named, such as most elements' outer s, or in no orbital, as between the atoms. At the Fermi level it is so large that the named shells are a poor description. Most metals' empty p shells aren't projected on, so their neighbours' counts and shares take in part of that weight."]}, "run_times": {"this_property": ["Our DFT code, r²SCAN single point with density of states (12 atoms, 256 k-points, 1,575-point k-mesh for the density of states): 15 s on 16 vCPUs (AMD EPYC)."]}}